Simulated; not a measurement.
{"material": "amorphous In₅₈Sn₄₂ oxide", "nominal_atomic_percent": {"In": 21.4, "O": 63.1, "Sn": 15.5}, "how_its_cells_were_made": "The learned potential PET-MAD-S 1.6 cooled 6 melts of about 102 atoms (starting temperature 3400 to 4100 K) at 78 to 230 K/ps, with its pressure corrected to DFT's, to 45% of their starting temperature, and then to 300 K in a few ps. VASP, in r²SCAN+rVV10 without spin, then relaxed each glass's atoms and volume at 0 K. Springs kept the hot anions from pairing. So fast a quench leaves more disorder than a real glass has, and the composition may really crystallise or unmix.", "cell": "Number 6 of 6. One cell's values scatter about the glass's.", "atoms_in_the_cell": {"In": 22, "O": 63, "Sn": 15}, "structure": {"method": "A learned potential's quench, last relaxed in r²SCAN+rVV10 by our DFT code.", "cubic_cell_side_angstrom": 10.952, "positions_angstrom": {"In": [[0.6, 8.71, 0.09], [2.51, 2.99, 2.31], [5.32, 2.06, 3.4], [2.64, 7.6, 2.58], [4.87, 7.36, 9.54], [7.89, 0.27, 3.77], [7.46, 7.8, 3.75], [10.8, 3.49, 0.29], [9.55, 0.94, 6.98], [1.66, 0.84, 10.27], [2.21, 0.53, 5.72], [5.17, 9.67, 5.67], [0.84, 3.57, 7.94], [8.07, 7.61, 0.31], [3.06, 10.68, 2.77], [10.73, 6.92, 5.54], [0.09, 0.22, 2.22], [7.8, 9.77, 8.4], [8.75, 0.38, 10.93], [2.74, 6.99, 7.17], [8.46, 3.58, 2.28], [5.21, 1.79, 0.19]], "O": [[3.3, 9.93, 4.7], [9.85, 4.97, 1.58], [4.01, 8.79, 7.34], [1.49, 6.86, 0.91], [9.93, 7.93, 1.23], [0.54, 5.67, 7.12], [9.37, 1.1, 4.9], [1.16, 8.24, 6.44], [4.69, 6.17, 7.73], [1.44, 9.39, 2.08], [10.48, 2.43, 2.3], [4.66, 9.31, 10.25], [4.83, 3.87, 4.32], [7.26, 2.06, 2.86], [6.61, 5.13, 8.66], [1.46, 3.81, 3.99], [4.21, 8.88, 2.21], [4.68, 3.29, 6.89], [8.67, 5.98, 10.1], [9.23, 4.0, 4.33], [6.87, 5.05, 5.81], [10.91, 10.75, 0.06], [3.32, 1.85, 4.03], [0.32, 5.06, 9.74], [6.61, 5.92, 3.05], [5.85, 7.44, 5.4], [9.1, 4.2, 8.24], [3.72, 1.01, 9.87], [3.82, 0.63, 7.06], [7.59, 2.26, 6.78], [9.03, 10.89, 2.06], [5.83, 0.81, 5.06], [6.61, 0.26, 0.07], [4.58, 3.28, 1.61], [7.01, 4.35, 0.81], [8.84, 2.72, 0.04], [3.99, 5.98, 2.72], [10.8, 7.95, 9.16], [8.89, 6.57, 6.91], [1.91, 9.9, 9.23], [8.42, 9.32, 10.28], [4.3, 5.28, 10.56], [1.8, 4.08, 0.76], [4.89, 0.45, 1.98], [2.04, 1.13, 1.44], [6.67, 8.0, 8.42], [10.36, 2.94, 6.42], [0.49, 2.33, 9.57], [2.69, 7.15, 9.31], [8.7, 0.71, 8.83], [0.68, 0.3, 7.16], [7.21, 8.82, 1.96], [9.39, 7.07, 3.95], [1.08, 6.8, 3.77], [2.72, 4.29, 8.75], [0.91, 0.8, 4.09], [7.16, 9.56, 4.77], [3.32, 5.7, 5.51], [6.01, 10.7, 7.75], [5.99, 7.11, 0.36], [5.96, 2.85, 9.48], [9.46, 9.61, 7.09], [1.96, 2.59, 6.45]], "Sn": [[3.09, 3.66, 5.32], [6.76, 6.53, 7.15], [5.72, 1.58, 6.91], [10.0, 6.13, 8.6], [8.52, 3.93, 6.25], [2.21, 5.52, 10.38], [4.72, 4.29, 8.64], [5.66, 9.67, 1.05], [3.96, 10.34, 8.65], [0.37, 9.42, 7.85], [5.4, 5.38, 1.35], [10.77, 2.55, 4.36], [5.16, 5.78, 4.49], [7.78, 4.05, 9.87], [10.65, 6.54, 2.38]]}}, "density": {"method": "The volume that VASP's r²SCAN+rVV10 gave after the learned potential's quench.", "known_error": "It was 4% from the measured density (root mean square) in 45 oxide glasses and dense films.", "g_per_cm3": 6.72}, "thermal_conductivity": {"method": "Calculated by the harmonic theory of Allen and Feldman, in r²SCAN+rVV10 without spin, by our plane-wave PAW DFT code. That relaxed the cell's atoms again at its volume, to 0.003 eV/Å, and found its force constants by perturbation theory, at 500 eV and Γ. They were interpolated to 4×4×4 wavevectors, with the long-ranged forces of the Born charges. A mode's diffusivity sums its couplings to the others by the heat flux, and we gave that sum's delta function a Gaussian's standard deviation of 1 meV, which is four spacings of the lower half of the modes. The modes have Bose–Einstein statistics, and the structure is frozen at every temperature. Anharmonicity, the long free paths of sound waves, any electrons' heat and a film's interfaces are left out.", "known_error": "It usually reads low, and it failed its check on films. For about 55 bulk oxide glasses at room temperature, it gave a median 0.8 of the measured value, and 0.65 to 1.1 for eight in ten. About a quarter of those were measured as diffusivities, which we multiplied by our own heat capacities. For 19 oxide and nitride films the median was 0.8 too, but that range was 0.5 to 1.6, and it predicted the changes between one laboratory's films no better than assuming none. In–Zn and In–Ga–Zn oxides read 0.45 to 0.75, and no oxide of Hf or Zr could be checked. Other temperatures are nearly unchecked, and the cold values can be much lower still, as Si₃N₄'s was at 100 K.", "at_300_k_w_per_m_k": 0.795, "along_x_y_and_z_at_300_k_w_per_m_k": [0.858, 0.702, 0.826], "by_temperature_w_per_m_k": {"100 K": 0.443, "150 K": 0.584, "200 K": 0.682, "250 K": 0.749, "300 K": 0.795, "400 K": 0.852, "500 K": 0.882, "600 K": 0.9}}, "dielectric_response": {"method": "Perturbation theory in r²SCAN+rVV10 by our DFT code, on a shifted 2×2×2 mesh, with the ions' part from the harmonic modes at Γ. One soft mode can dominate that part in a cell.", "known_error": "These weren't themselves checked against measurements. In 356 oxide cells both constants were a median 2% above those of a method in VASP, whose static constant erred by about 25% against measured oxides. That one was 1.6 to 1.8 times too high for five of nine films with much La or Zr, and only 0.4 to 0.6 of the four highest measured constants, those of Nb₂O₅, SrTa₂O₆, LaLuO₃ and a bismuth borate.", "electronic_dielectric_constant": 4.45, "static_dielectric_constant": 16.5, "mean_born_charges_e": {"In": 3.32, "O": -2.11, "Sn": 4.01}}, "notes_on_the_results": {"remarks": ["1 of the 6 melts showed Bragg peaks at first, and ended amorphous only when cooled again, faster."]}, "run_times": ["r²SCAN+rVV10 relaxation, perturbation theory with a field and Allen–Feldman sums in our DFT code (100 atoms): 682 s on 16 vCPUs (AMD EPYC)."]}